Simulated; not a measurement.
{"formula": "TlCrMoF6", "space_group": "C2/c", "property": "Bader charges", "method": {"name": "r²SCAN+U (U = 1 eV on Cr and 2.7 eV on Mo), with Bader's analysis of the density", "program": "our DFT code", "known_error": "In our tests on over 100 crystals, our DFT code's and VASP's mean charges of an element differed by 0.01 e in the median, and by about 0.3 e at most, in perchlorates, where our DFT code's match a calculation with all the electrons."}, "notes": ["A Bader charge is not an oxidation state: in a salt it's usually smaller, and in an alloy it also counts how the atoms share the space.", "Our own script averages the atoms' charges, and gives any maximum of the density on a bond between two like atoms of a non-metal or metalloid to those atoms.", "The values leave out spin–orbit coupling.", "The remaining notes are on the crystal's structure and ground state.", "The gap in r²SCAN+U may be too narrow, but a U on Mo or W can also open a gap in a crystal that is really a metal.", "r²SCAN+U can choose the wrong magnetic order, or give one to a crystal that really has none.", "With a U, an order of the d orbitals can distort a crystal far more than it really does."], "caution": "The crystal's structure or ground state is in some doubt; see the notes after the results.", "values": {"mean_charges_e": {"Tl": 0.93, "Cr": 1.6, "Mo": 2.15, "F": -0.78}, "mean_basin_volumes_Å3": {"Tl": 32.1, "Cr": 11.0, "Mo": 13.3, "F": 16.2}}, "structure": {"cell": {"a": 5.827, "b": 9.451, "c": 11.821, "beta": 91.63}, "sites": [["Tl", "4a", 0, 0, 0], ["Cr", "4e", 0, 0.3235, 0.25], ["Mo", "4e", 0, 0.6583, 0.25], ["F", "8f", 0.1319, 0.4845, 0.3425], ["F", "8f", 0.1566, 0.1945, 0.8506], ["F", "8f", 0.1879, 0.1741, 0.332]], "relaxed_in": "r²SCAN+U (U = 1 eV on Cr and 2.7 eV on Mo)", "starting_structure": "a calculated one from the Alexandria database"}, "ground_state": {"method": "r²SCAN+U", "program": "our DFT code", "energy_above_hull_meV_per_atom": 104, "magnetic_order": "antiferromagnetic"}, "notes_on_the_results": {"notes": ["The basins leave out 6% of the cell, where the density is under 0.001 electrons per bohr³.", "The remaining notes are on the crystal's structure and ground state.", "The crystal's relaxation began in space group P-31c with 18 atoms in the primitive cell, and didn't keep that symmetry.", "The lowest calculated mixture of competing phases rests on the fitted energy of Mo, with which that metal's compounds are usually off by 0.1 eV for each of its atoms, and seldom by over 0.3. Alloys and other metal-rich compounds of Mo are left out in r²SCAN+U, and one of them might lower the mixture."]}, "run_times": {"this_property": ["Our DFT code, r²SCAN+U single point with Bader charges (36 atoms, 60 k-points, spin-polarised): 2.5 min on 16 vCPUs (Intel Xeon)."]}}